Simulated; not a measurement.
{"formula": "VTe3", "space_group": "Cmcm", "property": "magnetic ground state among collinear orders", "method": {"name": "r²SCAN+rVV10", "program": "dft", "known_error": "On metals of V to Ni other than oxides and halides in our tests, it told rightly whether a magnet has a net moment or is an antiferromagnet in 82 of 96, made strong magnets' net moments 14% too large on average, and gave moments to 13 of 22 that have no magnetic order. Its competing phases and elements may have used one too. Put on one zero, their energies agreed within 0.13 meV per atom in nine of ten, but about one magnetic run in fifty ended in another state."}, "notes": ["The moments are spins alone, and a site's is that within a sphere whose radius is about 0.4 of its atom's shortest bond.", "A label such as Te1 counts that element's sites, in the structure's order.", "The values with spin–orbit coupling rest on a further run, with no atom moved and the spins started along c. All the others leave it out.", "r²SCAN+rVV10 can give a metal moments that are too large, or that the real one lacks, and can choose the wrong order."], "caution": "Some of these results are doubtful; see the notes after them.", "values": {"magnetic_order": "antiferromagnetic", "kind_of_order_is_decided_in_this_method": true, "net_moment_μB_per_formula_unit": 0.0, "site_moments_μB": {"V": [1.06, -1.06], "Te1": [0.09, -0.09], "Te2": [0.13, -0.13, 0.04, -0.04]}, "with_spin_orbit": {"sizes_of_spin_moments_μB": {"V": 1.11}}, "without_it_on_the_same_k_points": {"sizes_of_spin_moments_μB": {"V": 1.08}}, "list_of_orders": [{"order": "spins opposed in none of the V–V pairs at 3.54 Å, half at 4.58 Å and all at 6.96 Å", "energy_meV_per_magnetic_atom": -17.5}, {"order": "the ground state's order (spins opposed in none of the V–V pairs at 3.54 Å, half at 4.58 Å and none at 6.96 Å)", "energy_meV_per_magnetic_atom": -16.4}, {"order": "parallel spins (0.7 μB on V)", "energy_meV_per_magnetic_atom": 0}, {"order": "spins opposed in none of the V–V pairs at 3.54 Å, all at 4.58 Å and none at 6.96 Å (0.8 μB on V)", "energy_meV_per_magnetic_atom": 1.9}, {"order": "spins opposed in all of the V–V pairs at 3.54 Å, half at 4.58 Å and half at 6.96 Å (0.5 μB on V)", "energy_meV_per_magnetic_atom": 21}]}, "structure": {"cell": {"a": 3.548, "b": 13.513, "c": 8.417}, "sites": [["V", "4c", 0, 0.2377, 0.25], ["Te", "4c", 0, 0.5885, 0.25], ["Te", "8f", 0, 0.1486, 0.5643]], "relaxed_in": "r²SCAN+rVV10", "starting_structure": "a calculated one from the Alexandria database"}, "ground_state": {"method": "r²SCAN+rVV10", "program": "dft", "energy_above_hull_meV_per_atom": 162}, "notes_on_the_results": {"notes": ["By their coarse meshes of k-points, the list's energies can be several meV off.", "Another structure of this formula, one built by analogy with a form of CrTe₃, in space group P2_1/c, lies 105 meV per atom below the crystal.", "Spins are parallel out to 3.55 Å, and opposed in half of the V–V pairs at 4.58 Å. The spins form (001) layers 4.2 Å apart, two up and two down.", "This is the lowest state found from ten collinear starts. The list's distances and energies, per V, are from rougher runs with fewer k-points, on the structure relaxed from parallel spins. With the two compared states relaxed and with the full k-points, this state lies 19.5 meV per V below parallel spins. The order that is lowest in the list ends 0.7 meV per V above this one. The list leaves out further states, from +2.0 up.", "In its magnetic order, a distortion shifts atoms by up to 0.02 Å, which is averaged out in the structure that is given."]}}